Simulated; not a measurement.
{"formula": "SrCaZr2O6", "space_group": "Cmmm", "property": "Seebeck coefficient against doping and temperature", "of": {"carriers": "electrons"}, "method": {"name": "Boltzmann equation at a constant relaxation time, on HSE06's bands with spin–orbit coupling, as our own script fitted them to its levels and r²SCAN's", "program": "The DFT code and BoltzTraP2 26.3.1", "known_error": "In our only tests with gaps over 1 eV in r²SCAN, on three oxides and TiCoSb, whose gaps reach 2.2 eV, it fell short of all 14 measured coefficients, typically by a third."}, "notes": ["BoltzTraP2 interpolated the bands from 274 k-points that symmetry leaves distinct, and misses further points near the edges by about 2 meV.", "Each mass is that of one parabolic band with as many electrons and the same conductivity or Seebeck coefficient.", "The values without an axis are for grains of all orientations side by side.", "While one sign of carrier conducts, the coefficient depends on how the relaxation time changes with energy, and not on its length. The second set of values has scattering in proportion to the density of states, which in doped crystals missed measurements by more, nearly always falling short, and sometimes had the wrong sign.", "The highest power factor is sought among the dopings of 10¹⁷ to 10²¹ per cm³ that give the coefficient the carriers' own sign, and leave the Fermi level within 0.5 eV of the gap.", "Doping only moves the Fermi level in the static crystal's bands, which is crude at 10²¹ per cm³. Phonon drag and polarons are left out, and whether the crystal can be so doped or so heated isn't calculated.", "The remaining notes are on the crystal's structure and ground state.", "The gap in r²SCAN is typically 20 to 30% too narrow, by our tests."], "values": {"net_doping_per_cm3": [1e+18, 1e+19, 1e+20, 1e+21], "seebeck_coefficient_microvolt_per_K": {"300 K": [-486, -294, -131, -35], "600 K": [-591, -394, -207, -68], "900 K": [-648, -450, -258, -98]}, "seebeck_coefficient_with_scattering_by_density_of_states_microvolt_per_K": {"300 K": [-396, -212, -88, -19], "600 K": [-520, -325, -154, -39], "900 K": [-584, -387, -201, -58]}, "seebeck_coefficient_by_axis_microvolt_per_K": {"a": {"300 K": [-478, -287, -128, -35], "600 K": [-588, -391, -205, -68], "900 K": [-646, -448, -256, -97]}, "b": {"300 K": [-503, -311, -139, -35], "600 K": [-602, -405, -214, -68], "900 K": [-655, -457, -262, -97]}, "c": {"300 K": [-484, -292, -128, -35], "600 K": [-589, -392, -204, -68], "900 K": [-646, -449, -256, -99]}}, "conductivity_over_relaxation_time_1e18_per_ohm_m_s": {"300 K": [0.047, 0.47, 4.7, 45], "600 K": [0.047, 0.47, 4.7, 45], "900 K": [0.046, 0.46, 4.6, 44]}, "conductivity_over_relaxation_time_by_axis_1e18_per_ohm_m_s": {"a": {"300 K": [0.039, 0.38, 3.7, 35], "600 K": [0.037, 0.37, 3.7, 34], "900 K": [0.036, 0.36, 3.6, 34]}, "b": {"300 K": [0.027, 0.28, 3.1, 32], "600 K": [0.031, 0.31, 3.2, 32], "900 K": [0.032, 0.32, 3.2, 31]}, "c": {"300 K": [0.075, 0.74, 7.4, 68], "600 K": [0.073, 0.73, 7.2, 68], "900 K": [0.071, 0.71, 7.1, 67]}}, "fermi_level_above_the_conduction_band_bottom_eV": {"300 K": [-0.07, -0.01, 0.08, 0.34], "600 K": [-0.21, -0.09, 0.05, 0.33], "900 K": [-0.37, -0.19, 0.0, 0.32]}, "conductivity_mass_in_electron_masses": {"300 K": [0.6, 0.6, 0.6, 0.63], "600 K": [0.6, 0.6, 0.6, 0.63], "900 K": [0.61, 0.61, 0.61, 0.64]}, "seebeck_mass_in_electron_masses": {"300 K": [0.94, 0.97, 1.1, 1.2], "600 K": [1.1, 1.1, 1.1, 1.2], "900 K": [1.1, 1.1, 1.1, 1.2]}, "highest_power_factor_over_relaxation_time_1e10_W_per_m_K2_s": {"300 K": 8.1, "600 K": 23, "900 K": 44}, "doping_at_that_power_factor_per_cm3": {"300 K": 1e+20, "600 K": 3e+20, "900 K": 6e+20}, "seebeck_coefficient_at_that_power_factor_microvolt_per_K": {"300 K": -119, "600 K": -126, "900 K": -126}, "gap_of_these_bands_eV": 4.8}, "structure": {"cell": {"a": 8.048, "b": 8.118, "c": 4.16}, "sites": [["Sr", "2a", 0, 0, 0], ["Ca", "2b", 0.5, 0, 0], ["Zr", "4f", 0.25, 0.25, 0.5], ["O", "4e", 0.25, 0.25, 0], ["O", "4h", 0.3187, 0, 0.5], ["O", "4j", 0, 0.1853, 0.5]], "relaxed_in": "r²SCAN", "starting_structure": "a calculated one from the Alexandria database"}, "ground_state": {"method": "r²SCAN", "program": "dft", "energy_above_hull_meV_per_atom": 56, "magnetic_order": "none"}, "notes_on_the_results": {"notes": ["The bands are r²SCAN's, corrected by a fit to HSE06's own levels at 46 k-points. Near the edges the fit misses a point that is left out of it by about 5 meV, on average.", "The bands have a gap of 4.80 eV, against a gap of 3.82 eV in r²SCAN with spin–orbit coupling.", "Within 0.3 eV of their bottom, the conduction bands have minima at Γ (one valley) and at Γ (one valley, 0.04 eV higher)."]}, "run_times": {"this_property": ["r²SCAN+SOC single point with band energies, 5 runs (10 atoms, 64 k-points): from 12 s (bands at 15 k-points) to 54 s (bands at 76 k-points) on 16 vCPUs (Intel Xeon), summing to 2.1 min.", "r²SCAN+SOC single point with band energies (10 atoms, 64 k-points, bands at 12 k-points): 21 s on 4 vCPUs (Intel Xeon).", "Gaussian-process model of a hybrid's correction to the bands, 3 runs: 2 s each on 4 vCPUs (Intel Xeon), summing to 6 s.", "HSE06+SOC single point with band energies, 2 runs (10 atoms, 45 k-points, light settings): 67 s (bands at 19 k-points) and 67 s (bands at 15 k-points) on 16 vCPUs (Intel Xeon).", "BoltzTraP2, band interpolation and Boltzmann transport (10 atoms, 11 bands, 274 irreducible k-points): 7 s on 4 vCPUs (Intel Xeon).", "BoltzTraP2, band interpolation and search for valleys (10 atoms, 11 bands, 274 irreducible k-points): 3 s on 4 vCPUs (Intel Xeon).", "Together these used 72 vCPU-minutes."]}}